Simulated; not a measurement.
{"formula": "AgCrSnS4", "space_group": "Imma", "property": "band gap and magnetic moments under pressure", "method": {"name": "r²SCAN, from cells of slightly less and more volume with the shape and atoms relaxed, at 0 K", "program": "dft", "known_error": "In our tests of r²SCAN on nine mostly stiff crystals without moments, the gap's dE/d ln V was on average 1.0 eV from the measured one and its dE/dP 7 meV per GPa, though a soft crystal's error per GPa can be many times that, and those tests say nothing of a magnet's slopes."}, "notes": ["The slopes leave out spin–orbit coupling, which can change them.", "The remaining notes are on the crystal's structure and ground state.", "r²SCAN can choose the wrong magnetic order, or give one to a crystal that really has none."], "caution": "The crystal's structure or ground state is in some doubt; see the notes after the results.", "structure": {"cell": {"a": 7.307, "b": 7.547, "c": 10.439}, "sites": [["Ag", "4e", 0, 0.25, 0.6419], ["Cr", "4c", 0.25, 0.25, 0.25], ["Sn", "4a", 0, 0, 0], ["S", "8h", 0, 0.0354, 0.2434], ["S", "8i", 0.2403, 0.25, 0.0166]], "relaxed_in": "r²SCAN", "starting_structure": "a calculated one from the Materials Project"}, "values": {"gap_slope_with_pressure_meV_per_GPa": 14.5, "gap_slope_with_log_volume_eV": -1.13, "least_direct_gap_slope_with_log_volume_eV": -1.13, "log_moment_slope_with_log_volume": 0.46, "hydrostatic_bulk_modulus_GPa": 78.4}, "ground_state": {"method": "r²SCAN", "program": "dft", "energy_above_hull_meV_per_atom": 0, "band_gap_eV": 0.92, "band_gap_with_spin_orbit_eV": 0.91, "magnetic_order": "antiferromagnetic"}, "notes_on_the_results": {"notes": ["With 2% less and more volume (steps of 0.02 in ln V), and the shape and atoms relaxed, in the same magnetic order, the pressure changes by +1.64 and −1.49 GPa, which is a bulk modulus of 78.4 GPa. Each 1% of volume changes a by 0.40%, b by 0.26% and c by 0.34%.", "The r²SCAN gap changes by +22 meV when squeezed and by −23 meV when stretched, so dE/d ln V is −1.13 eV and dE/dP is 14.5 meV per GPa.", "The gap stays direct, so the least direct gap has nearly the same slope.", "The integral of the spin density's size, which is 0.50 μB per atom, changes by −0.90% when squeezed and by +0.93% when stretched, so d ln m/d ln V is 0.46.", "The remaining notes are on the crystal's structure and ground state.", "Without a U, the gap in r²SCAN of a compound with moments on an open d shell can be several times too narrow."]}, "run_times": {"this_property": ["r²SCAN relaxation in a fixed cell, 8 runs (28 atoms, 72 k-points, spin-polarised): from 29 s (2 steps) to 88 s (4 steps) on 16 vCPUs, summing to 5.6 min.", "r²SCAN single point with band energies, 3 runs (28 atoms, 72 k-points, bands at 33 k-points, spin-polarised): 33 to 40 s each on 16 vCPUs (AMD EPYC), summing to 1.8 min.", "Together these used 2.0 vCPU-hours."]}}